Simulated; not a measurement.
{"formula": "Sc2IrAl3", "space_group": "P6_3/mmc", "property": "optical response and colour of a metal", "method": {"name": "r²SCAN", "program": "dft", "known_error": "In our tests on 21 metals, its reflectance near 633 nm missed the measured one by 4 percentage points in the median, but by 19 to 28 in copper, TiN and AuAl₂, and in an earlier test by 38 in VN."}, "notes": ["The spectrum is that of independent particles, without local fields or spin–orbit coupling. The free electrons' damping isn't calculated, but taken as 0.1 eV. The transitions between bands are smeared by 0.1 eV, and their lifetimes, which would smooth peaks and dips, are left out.", "A reflectance is a flat surface's at normal incidence, and the colour is that of its mirror reflection in daylight. They and ε are means over polarisations. The film is free-standing and has that mean ε, and the sunlight is AM1.5G. The sphere is far smaller than the wavelength, and a value for a range is a mean over photon energy.", "These are the figures of the magnetic order that is given, and can change much with that order. The plasma energy and colour can be far off if the moments are false.", "The lowest plasmon is taken as the first energy at which ε₁ rises through zero with an ε₂ under 2, or under 5 if that zero is sharp. The strongest peak of energy loss can lie far higher. Over 8 eV ε₁ often grazes zero, so the plasmon can be many eV wide, and another zero could have counted. Its energy hasn't been tested against measurement."], "caution": "The crystal's structure or ground state is in some doubt; see the notes after the results.", "values": {"unscreened_plasma_energy_of_free_electrons_eV": 2.17, "least_unscreened_plasma_energy_over_polarisations_eV": 1.68, "polarisation_of_plasmon_and_onset": "along c", "lowest_plasmon_eV": 17.14, "interband_onset_eV": null, "reflectance_percent": {"450 nm": 46, "550 nm": 56, "633 nm": 56, "650 nm": 57}, "permittivity_at_633_nm": {"ε1": 0.93, "ε2": 24}, "interband_ε2": {"0.5 eV": 45, "0.75 eV": 43, "1 eV": 37, "1.25 eV": 27, "1.5 eV": 25, "2 eV": 24, "3 eV": 12, "5 eV": 9.2}, "colour_CIELAB": {"L*": 79, "a*": -2, "b*": 9, "C*": 9}, "sunlight_absorbed_by_an_opaque_piece_percent": 45, "daylight_through_a_10_nm_film_percent": 23, "width_of_hyperbolic_range_eV": 0.0, "absorption_of_a_small_sphere_in_water_um2_per_um3": {"400 to 700 nm": 16, "700 to 1350 nm": 4.3}, "mean_interband_ε2_from_800_to_2500_nm": 36}, "structure": {"cell": {"a": 5.286, "c": 8.45}, "sites": [["Sc", "4f", "1/3", "2/3", 0.0564], ["Ir", "2a", 0, 0, 0], ["Al", "6h", 0.8339, 0.6678, 0.25]], "relaxed_in": "r²SCAN", "starting_structure": "a calculated one from the Open Quantum Materials Database"}, "ground_state": {"method": "r²SCAN", "program": "dft", "energy_above_hull_meV_per_atom": 0, "magnetic_order": "ferromagnetic", "kind_of_order_is_decided_in_this_method": false}, "notes_on_the_results": {"notes": ["The free electrons' plasma energy is 2.17 eV (1.7 across c and 2.9 along c). The plasmon is given for light polarised along c, where the crystal conducts best. That polarisation's ε₁ first rises through zero at 0.30 eV, but with an ε₂ of 45 that is too damped to count as a plasmon. The lowest zero that is sharp, or has little loss, is the plasmon at 17.14 eV.", "Up to 8 eV, the mean ε₂ of the transitions between bands has a local peak of 51 at 0.6 eV. For light polarised along c, the ε₂ of the transitions between bands is already over 1 at 0.3 eV, the lowest energy that is looked at, so no onset is given. A clear window, in which it stays under 1 just above the plasmon, is looked for only where the plasmon lies under 5 eV.", "The absorption of a small sphere of it in water has no strong, clear peak between 0.5 and 5 eV, but rises to 52 μm² per μm³ by 5 eV. The sphere's plasmon needs ε₁ near −3.5 and a small ε₂.", "From 2.66 eV to 3.44 eV, ε₁ is negative for one polarisation and positive for another, and that is the widest of several such stretches. But to count as hyperbolic it has to be larger in size than ε₂ in both, and no such range is 0.05 eV wide. Within that stretch it comes nearest at 3.04 eV, where ε is 3.0 + 12i across c and −2.5 + 12i along c.", "The remaining notes are on the crystal's structure and ground state.", "The magnetic order is undecided, since the lowest states are too close to rank with confidence. DFT often gives a metal weak moments that the real one lacks, so this one's may not be real."]}, "run_times": {"this_property": ["r²SCAN single point with independent-particle optics (12 atoms, 600 k-points, 141 bands, k·p interpolation between the k-points, spin-polarised): 57 s on 16 vCPUs (AMD EPYC)."]}}